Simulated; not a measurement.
{"property": "how strain changes a hop's barrier", "host": "rock-salt TaC", "formula": "TaC", "defect": "an interstitial F", "symbol": "F_i", "method": "Plane-wave PAW DFT, in a supercell of 128 sites with 4×4×4 k-points, Methfessel–Paxton smearing of 0.2 eV and the defect's own symmetry, at 0 K and without vibrations, dispersion or spin–orbit coupling. The starts are the lowest form and the highest saddle of the lowest path for long-range travel that a search with elastic bands had found in r²SCAN, without strain and with an older build. PBEsol relaxed the atoms to 0.005 eV/Å without strain, and to 0.01 at each strain of the series. The saddle, to twice those forces, came from a minimum-mode search on 2×2×2 k-points that tested its curvature and order once but not its ends, and was mostly followed by relaxations across that mode and our own Newton steps along it. r²SCAN and RPBE each moved the atoms again, without strain. Each method has its own lattice and elastic constants, and its cutoff's middle is 510 eV in PBEsol, 570 eV in r²SCAN and 510 eV in RPBE. Each relaxed cell was searched for lower electronic states of that symmetry. A strained one starts from the unstrained structure and magnetic order, so another form may come lower under strain. Dipoles come from the stress less the perfect supercell's, averaged over the defect's own symmetry.", "known_error": "This kind missed its check against measurements. The main methods missed five measured migration volumes, all small and four of them in metals, by 93% of their mean size on average, and one in its sign. PBEsol came within 15% on average of ten activation volumes of diffusion in Cu, Ag, Au and Al, but those are mostly the vacancy's formation. Five interstitials' anisotropies at rest in bcc metals came within 4% on average, though four were measured only as one range. No compound or saddle's anisotropy was checked. The k-mesh suits the barrier and the migration volume, in which its error mostly cancels, but is coarse for each state's own relaxation volume and dipole. ", "definitions": "Strain and stress are positive in tension. The conventional cell's a lies along x and its b in the plane of x and y, and tensors are listed as xx, yy, zz, yz, xz and xy. The elastic dipole is minus the formation energy's slope in the strain, with the atoms' chemical potentials fixed. The relaxation volume is that energy's slope in the pressure, where 1 Å³ is 6.24 meV/GPa. It's the crystal's change of volume at a fixed number of sites. An atom's listed neighbours are only its nearest, and may leave out bonds that are over about a tenth longer. The barrier is the saddle's energy over the lowest form's, which needn't lie beside it, and leaves out the defect's formation. The migration dipole is the saddle's less the mean over the lowest form's orientations, and a positive migration volume means that pressure raises the barrier. Under biaxial strain the crystal is a film on the named plane with a free face, and under uniaxial stress a bar along the named direction with free sides, both by linear elasticity. Slopes are for the printed orientation under each equivalent plane or direction. The series takes at each sign the one that lowers the energy most, as if the defect could turn, and does so for the form and the saddle separately, so it gives the easiest copy of this hop, which needn't be enough for long-range travel. The barrier's slopes hold only while a strain splits the lowest form's orientations by less than kT.", "notes": ["In its lowest form the added F has taken a site of C, and the atom between the sites is the C that it ousted."], "host_crystal": {"space_group": "Fm-3m", "a_b_c_Å": {"PBEsol": [4.439, 4.439, 4.439], "r²SCAN": [4.462, 4.462, 4.462], "RPBE": [4.495, 4.495, 4.495]}, "volume_per_atom_Å3": {"PBEsol": 10.93, "r²SCAN": 11.1, "RPBE": 11.35}, "bulk_modulus_GPa": {"PBEsol": 342, "r²SCAN": 336, "RPBE": 310}, "elastic_constants_in_PBEsol_GPa": {"C11": 774, "C12": 125, "C44": 185}}, "lowest_form": {"structure_in_PBEsol": {"point_group_within_0.04_Å": "m", "in_words": "One F has 3 Ta at 2.19 to 2.21 Å and 1 C at 2.41 Å, and lies 0.49 Å from a site of C, which in the perfect crystal has 6 neighbours at a mean 2.22 Å. One C lies between the sites, with 1 C at 1.46 Å and 4 Ta at 2.04 to 2.21 Å.", "nearest_atoms_Å": ["C 0.51 0.77 0.77", "F -0.51 -0.77 -0.77", "C -0.21 1.67 1.67", "Ta -0.33 1.98 -0.64", "Ta -0.33 -0.64 1.98", "Ta 2.08 1.79 1.79", "Ta -0.25 -0.46 -2.92", "Ta -0.25 -2.92 -0.46", "Ta 2.02 -0.37 -0.37", "Ta -2.69 -0.46 -0.46"]}, "Bader_charges_and_volumes_in_PBEsol": "F -0.87 e and 8.9 Å³; C -1.04 e and 7.9 Å³; the perfect host's C -1.86 e and 10.9 Å³; the perfect host's Ta +1.86 e and 10.9 Å³", "elastic_dipole_eV": {"PBEsol": [21.8, 28.9, 28.9, -7.4, 4.6, 4.6], "r²SCAN": [22.5, 30.4, 30.4, -7.6, 4.6, 4.6], "RPBE": [22.7, 29.5, 29.5, -7.1, 4.4, 4.4]}, "relaxation_volume_Å3": {"PBEsol": 12.5, "r²SCAN": 13.2, "RPBE": 14.1}}, "saddle": {"structure_in_PBEsol": {"point_group_within_0.04_Å": "3m", "in_words": "One F has 1 C at 1.91 Å and 3 Ta at 2.07 Å, and lies 0.93 Å from a site of C, which in the perfect crystal has 6 neighbours at a mean 2.22 Å. One C has 1 F at 1.91 Å and 3 Ta at 2.01 Å, and lies 0.99 Å from a site of C, which in the perfect crystal has 6 neighbours at a mean 2.22 Å.", "nearest_atoms_Å": ["C 0.55 0.55 0.55", "F -0.55 -0.55 -0.55", "Ta -0.05 2.37 -0.05", "Ta -0.05 -0.05 2.37", "Ta 2.37 -0.05 -0.05", "Ta -2.46 0.02 0.02", "Ta 0.02 0.02 -2.46", "Ta 0.02 -2.46 0.02"]}, "Bader_charges_and_volumes_in_PBEsol": "F -0.80 e and 7.5 Å³; C -1.13 e and 9.4 Å³", "elastic_dipole_eV": {"PBEsol": [29.1, 29.1, 29.1, -0.5, -0.5, -0.5], "r²SCAN": [29.7, 29.7, 29.7, 0.4, 0.4, 0.4], "RPBE": [28.8, 28.8, 28.8, 0.2, 0.2, 0.2]}, "relaxation_volume_Å3": {"PBEsol": 13.6, "r²SCAN": 14.1, "RPBE": 14.9}}, "hop": {"largest_moves_between_its_ends": "C by (-0.6, -1.1, -1.1) Å and F by (-0.9, -0.8, -0.8) Å", "barrier_eV": {"PBEsol": 1.29, "r²SCAN": 1.16, "RPBE": 1.18}, "migration_dipole_eV": {"PBEsol": [2.5, 2.5, 2.5, -0.5, -0.5, -0.5], "r²SCAN": [1.9, 1.9, 1.9, 0.4, 0.4, 0.4], "RPBE": [1.5, 1.5, 1.5, 0.2, 0.2, 0.2]}, "migration_volume_Å3": {"PBEsol": 1.2, "r²SCAN": 0.9, "RPBE": 0.8}, "slopes_of_the_barrier": {"meV_per_%_of_biaxial_strain": {"(0 0 1), (0 1 0), (1 0 0)": {"PBEsol": -42, "r²SCAN": -31, "RPBE": -26}}, "meV_per_%_of_strain_under_uniaxial_stress": {"[1 0 0], [0 1 0], [0 0 1]": {"PBEsol": -18, "r²SCAN": -13, "RPBE": -11}}}, "classical_rates_with_an_assumed_prefactor_of_1e13_per_s": {"at_400_°C": {"log10_of_hops_per_s": {"PBEsol": 3.3, "r²SCAN": 4.3, "RPBE": 4.2}, "factor_at_1_GPa_of_pressure": {"PBEsol": 0.88, "r²SCAN": 0.91, "RPBE": 0.92}, "range_of_the_methods_in_decades": 1.0}}}, "agreement_of_the_methods": "Each of the defect's volumes and slopes has 3 methods. Of the 5 that aren't close to zero, they agree on every sign, and their range is a median 32% of the largest size.", "series_in_PBEsol": {"hydrostatic_pressure": {"volume_change_%": [-1.5, 0.0, 1.5], "pressure_GPa": [5.29, 0.0, -4.95], "lowest_form": {"mean_distance_from_F_to_its_3_nearest_Ta_Å": [2.185, 2.196, 2.208]}, "saddle": {"mean_distance_from_F_to_its_1_nearest_C_Å": [1.9, 1.907, 1.913]}, "barrier_eV": [1.332, 1.29, 1.256]}, "biaxial_strain_on_(0 0 1)_unless_another_is_named": {"strain_%": [-2.0, -1.0, 0.0, 1.0, 2.0], "stress_GPa": [-19.4, -9.12, 0.0, 8.07, 15.19], "volume_change_per_unit_strain": 1.68, "lowest_form": {"plane": ["(0 0 1)", "(0 0 1)", null, "(1 0 0)", "(1 0 0)"], "mean_distance_from_F_to_its_3_nearest_Ta_Å": [2.179, 2.186, 2.196, 2.213, 2.232]}, "saddle": {"mean_distance_from_F_to_its_1_nearest_C_Å": [1.913, 1.905, 1.907, 1.924, 1.968]}, "barrier_eV": [1.419, 1.359, 1.29, 1.302, 1.292]}, "uniaxial_stress_along_[1 0 0]_unless_another_is_named": {"strain_%": [-1.0, 0.0, 1.0], "stress_GPa": [-7.79, 0.0, 7.01], "volume_change_per_unit_strain": 0.72, "lowest_form": {"direction": ["[1 0 0]", null, "[0 1 0]"], "mean_distance_from_F_to_its_3_nearest_Ta_Å": [2.193, 2.196, 2.204]}, "saddle": {"mean_distance_from_F_to_its_1_nearest_C_Å": [1.905, 1.907, 1.919]}, "barrier_eV": [1.353, 1.29, 1.294]}}, "run_times": ["PBEsol relaxation and search for lower states of the perfect supercell, in the DFT code (128 atoms): 199 s on 32 vCPUs (Intel Xeon).", "PBEsol relaxation and search for lower states, in the DFT code (129 atoms): 965 s on 32 vCPUs (AMD EPYC).", "PBEsol relaxations and searches for lower states under strain of the perfect supercell, in the DFT code, 5 runs (128 atoms): 380 to 2,960 s each on 32 vCPUs (AMD EPYC, AMD EPYC 9755, Intel Xeon).", "PBEsol relaxations and searches for lower states under strain, in the DFT code, in which at least one calculation stopped for want of memory, 3 runs (129 atoms): 564 to 1,025 s each on 32 vCPUs (AMD EPYC, AMD EPYC 9755, Intel Xeon).", "PBEsol relaxations and searches for lower states under strain, in the DFT code, 3 runs (129 atoms): 2,999 to 7,057 s each on 32 vCPUs (AMD EPYC, Intel Xeon).", "PBEsol saddle search, in the DFT code (129 atoms): 2,373 s on 32 vCPUs (Intel Xeon).", "PBEsol saddle search and search for lower states, in the DFT code (129 atoms): 9,548 s on 32 vCPUs (AMD EPYC 9755).", "PBEsol saddle searches and searches for lower states under strain, in the DFT code, 3 runs (129 atoms): 1,591 to 5,135 s each on 32 vCPUs (AMD EPYC, Intel Xeon).", "PBEsol saddle searches and searches for lower states under strain, in the DFT code, in which at least one calculation stopped for want of memory (129 atoms): 3,124 s on 32 vCPUs (AMD EPYC).", "r²SCAN relaxation and search for lower states of the perfect supercell, in the DFT code (128 atoms): 325 s on 32 vCPUs (Intel Xeon).", "r²SCAN relaxation and search for lower states, in the DFT code, in which at least one calculation stopped for want of memory (129 atoms): 1,815 s on 32 vCPUs (Intel Xeon).", "r²SCAN relaxation and search for lower states, in the DFT code (129 atoms): 1,853 s on 32 vCPUs (AMD EPYC).", "r²SCAN saddle search and search for lower states, in the DFT code (129 atoms): 4,562 s on 32 vCPUs (Intel Xeon).", "RPBE relaxation and search for lower states of the perfect supercell, in the DFT code (128 atoms): 131 s on 32 vCPUs (AMD EPYC).", "RPBE relaxation and search for lower states, in the DFT code (129 atoms): 1,849 s on 32 vCPUs (AMD EPYC).", "RPBE saddle search and search for lower states, in the DFT code (129 atoms): 4,267 s on 32 vCPUs (Intel Xeon)."]}